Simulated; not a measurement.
{"formula": "TaIrCu", "space_group": "Imm2", "property": "Mössbauer parameters", "of": {"nucleus": "193Ir"}, "method": {"name": "r²SCAN", "program": "dft", "known_error": "These runs use's own PAW data, which differ from the ground state's."}, "notes": ["Spin–orbit coupling is left out, which can move the gradients at and beside Ta and Ir. In our tests it moved some heavy elements' by next to nothing, and Bi's in Bi₂Se₃ by over half."], "values": {"sites": {"Ir": {"isomer_shift_mm_per_s": 0.81, "quadrupole_splitting_mm_per_s": 2.12, "Vzz_1e21_V_per_m2": 12.8, "asymmetry": 0.67, "Vzz_axis": "along b"}}}, "structure": {"cell": {"a": 2.856, "b": 3.737, "c": 8.172}, "sites": [["Ta", "2a", 0, 0, 0], ["Ir", "2a", 0, 0, 0.3317], ["Cu", "2a", 0, 0, 0.6701]], "relaxed_in": "r²SCAN", "starting_structure": "a calculated one from the Alexandria database"}, "ground_state": {"method": "r²SCAN", "program": "dft", "energy_above_hull_meV_per_atom": 46, "magnetic_order": "none"}, "notes_on_the_results": {"notes": ["The parameters are for atoms at rest. Velocities are for the γ ray of 73 keV. The splitting has the sign of eQVzz, for the ground level's tabulated quadrupole moment Q of +751 mb (Stone, IAEA, INDC(NDS)-0833, 2021).", "By Löwdin's projections in the DFT code, Ir's d orbitals hold 8.01 electrons, and dxy + dx²−y² − (dxz + dyz)/2 − dz² is 0.00, with z along the axis of Vzz. These counts move charge from anions to cations, so they compare only between sites with like neighbours, and to about 0.03 electron. A positive imbalance makes Vzz more positive, but uneven p orbitals, which aren't counted, often outweigh it.", "The isomer shift is against Ir metal, from the density at the nucleus by a straight line that is fitted to the measured shifts of 7 sites. So few sites make the known error itself unsure, and five of them are complex ions, which we calculated in salts of our own choice."]}, "run_times": {"this_property": ["r²SCAN single point with electric field gradients (3 atoms, 24,000 k-points): 3.2 min on 4 vCPUs (Intel Xeon).", "r²SCAN single point with electric field gradients on a coarser k-mesh as a check (3 atoms, 9,000 k-points): 70 s on 4 vCPUs (Intel Xeon).", "r²SCAN single point (3 atoms, 4,608 k-points): 32 s on 4 vCPUs (AMD EPYC).", "Together these used 20 vCPU-minutes."]}}